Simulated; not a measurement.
{"material": "amorphous SiO₂/largely crystalline HfO₂ with an oxide layer of 50% Sc and 50% W", "family": "dipole layers between amorphous silica and largely crystalline hafnia", "design": {"dopant": "W", "codopant": "Sc", "share": 50}, "added_cations_1e14_per_cm2": {"Sc": 3.63, "W": 3.63}, "method": "Learned potentials made this structure. NEP89 quenched the two films, and PET-MAD relaxed them, and then, with every mass set to 25 u, melted the middle of the stack at 5000 K, held it at 3200 K for 4.5 ps, cooled it to 1400 K in 9 ps and then to 100 K, and relaxed it. r²SCAN at 500 eV (PAW, Γ point, dipole correction) then relaxed it for up to 12 steps, towards 0.12 eV/Å. Atoms tagged 0 stayed where the potentials put them, and those tagged 2 moved as one body. The undoped stacks' and crystalline oxides' values were calculated beforehand in the DFT code, with the same PAW files. A threshold shift is the vacuum step of a blank, which is the same stack with a layer of HfO₂, less this stack's.", "check_against_measurements": "This method missed its check: for six elements, differences between mean shifts were 0.32 V off, where 0.25 was allowed and predicting no change gives 0.44. That supports a large change's direction, and not its size. The other quantities are unchecked. Measured with Sc alone, in other stacks: −0.05 V for a whole film of its oxide, with fixed charge taken out (Adachi et al., ECS Transactions 11(4), 157, 2007). No measured shift was compared for W.", "limits": "There is no silicon channel, gate metal or fixed charge, and the layer was put at the interface by hand. The potentials have no explicit long-range electrostatics. PET-MAD's energies favour large dipoles more than r²SCAN's do, so it probably exaggerates differences between layers. The slab's free faces can set its gap. The melt's height is fixed by an assumed volume for each oxide, which the added thickness mostly repeats.", "note": "This is one small glass. Its step scatters from glass to glass by 0.6 to 1.2 V, depending on the layer, so only the mean of many is a prediction. A state's shares are as the DFT code divides it among the atoms, and another division would give other shares.", "zero_of_the_shifts": "The blank only adds HfO₂ to HfO₂, which should shift nothing, yet its vacuum step lies 0.26 ± 0.05 V from that of the stack with no layer, for an unknown cause. So the zero of these shifts is unsure by about that much, and those from the blank were mostly more negative than the measured ones. This layer's mean shift is negative from the blank and positive from the stack with no layer, so the calculation doesn't show which way it moves a threshold.", "threshold_shift_of_all_cells_V": {"mean": -0.121, "standard_error": 0.074, "cells": 128, "mean_from_the_stack_with_no_layer": 0.144}, "r2SCAN": {"vacuum_step_hafnia_less_silica_eV": 0.103, "slab_gap_eV": 2.337, "highest_filled_state_shares": {"Si": 0.0, "O": 0.95, "Hf": 0.05, "Sc": 0.0, "W": 0.0}, "lowest_empty_state_shares": {"Si": 0.55, "O": 0.45, "Hf": 0.0, "Sc": 0.0, "W": 0.0}, "threshold_shift_V": -1.499, "largest_force_left_eV_per_angstrom": 0.104, "dopants": {"Sc": {"effective_coordination_number": 4.75, "oxygen_bond_angstrom": 2.055, "share_of_its_oxygens_on_Si": 0.5, "share_of_its_oxygens_on_Hf": 0.28}, "W": {"effective_coordination_number": 4.29, "oxygen_bond_angstrom": 1.818, "share_of_its_oxygens_on_Si": 0.11, "share_of_its_oxygens_on_Hf": 0.5}}, "Si_O_Si_bridges": 43, "oxygens_on_one_Si": 9, "O_O_bonds": 0}, "structure_from_the_learned_potentials": {"cell_angstrom": [10.5, 10.5, 30.0], "elements": "Si O O Si O O O O O O O O O O Si O O O O Si O Si O Si O O O Si O O Si O Si Si O O O O O Si O O Si Si Si Si Si O O O O O O Si Si O O O Si Si Si Si O O O O O O Si Si O O O O Hf O O Hf Hf O O Hf O O O O O Hf Hf O O Hf Hf O O Hf O O O O O Hf O O O Hf Hf Hf O O Hf O O O Hf O O O O O O O O Hf O Hf Hf Hf Hf O O O O O O O O Hf Hf Hf Hf O O O Sc O O O O Sc O W O Sc O O W O O O O O W W O O O O Sc O", "tags": "10011111001101001000000010101101100110010001010000011001001111001111100122122122222111111222112121112121222112121222112211221121211122121222111111111111111111111111111111", "positions_angstrom": [[6.257, 5.657, 9.893], [6.033, 1.217, 6.523], [3.886, 8.082, 8.839], [4.819, 4.797, 12.358], [0.449, 1.726, 12.21], [1.127, 6.813, 12.433], [10.016, 0.471, 10.104], [7.181, 4.314, 10.013], [4.447, 2.524, 8.25], [1.002, 2.716, 5.487], [2.76, 2.663, 13.162], [7.855, 2.059, 11.187], [8.086, 0.843, 8.209], [0.534, 6.844, 16.473], [3.244, 1.565, 8.78], [6.092, 9.52, 8.056], [4.684, 3.309, 11.642], [9.304, 9.105, 8.258], [6.905, 5.936, 6.252], [1.547, 9.244, 6.09], [5.449, 5.414, 8.502], [9.769, 4.477, 8.719], [0.288, 3.91, 7.619], [2.596, 6.413, 6.213], [4.871, 8.882, 13.261], [10.462, 9.365, 5.811], [7.893, 9.488, 10.293], [6.982, 0.121, 7.226], [3.344, 5.367, 12.753], [5.249, 5.774, 11.119], [2.14, 1.703, 6.101], [8.554, 4.404, 12.346], [8.017, 7.962, 10.896], [4.805, 9.402, 9.026], [7.857, 9.764, 6.157], [9.669, 3.778, 10.092], [0.679, 9.433, 11.891], [8.753, 5.523, 8.029], [1.642, 5.239, 5.615], [3.511, 2.199, 11.807], [5.622, 3.816, 6.351], [9.032, 7.354, 6.194], [8.516, 5.862, 6.465], [7.736, 1.198, 12.59], [4.952, 2.414, 6.699], [10.349, 0.341, 11.726], [9.152, 8.893, 6.623], [4.192, 6.049, 6.194], [2.104, 0.169, 5.549], [2.278, 7.878, 5.508], [9.487, 4.816, 5.604], [2.844, 1.996, 10.296], [1.527, 7.777, 9.996], [5.515, 5.344, 6.866], [2.284, 7.912, 8.591], [6.499, 0.126, 12.615], [2.138, 6.531, 7.768], [2.01, 1.713, 7.737], [8.833, 10.291, 9.259], [0.608, 7.897, 11.34], [2.155, 6.128, 13.521], [8.226, 3.629, 11.024], [3.814, 0.082, 8.617], [1.738, 9.137, 7.694], [9.603, 7.512, 10.862], [8.982, 0.146, 12.628], [7.203, 6.974, 9.869], [4.009, 0.697, 12.19], [5.067, 10.008, 12.112], [0.465, 4.179, 6.029], [3.65, 2.209, 5.752], [5.168, 9.46, 10.6], [7.225, 10.17, 24.447], [1.977, 3.158, 24.464], [6.802, 8.483, 20.059], [1.977, 10.163, 24.452], [4.42, 6.656, 24.513], [2.185, 1.389, 20.423], [5.85, 3.159, 22.973], [9.664, 3.162, 24.51], [7.224, 3.166, 24.44], [0.604, 10.164, 22.981], [9.666, 6.666, 24.504], [3.318, 10.198, 15.148], [3.538, 7.842, 16.771], [3.013, 5.212, 18.403], [0.641, 3.291, 20.808], [1.829, 4.92, 20.066], [6.706, 4.834, 20.321], [1.977, 6.666, 24.463], [4.421, 3.153, 24.508], [0.606, 3.165, 22.99], [4.495, 6.547, 18.088], [8.64, 1.52, 19.868], [9.99, 4.913, 22.695], [4.107, 3.261, 18.065], [2.013, 8.411, 22.501], [5.589, 1.986, 18.471], [8.684, 8.77, 20.088], [5.453, 4.815, 18.782], [7.261, 8.413, 22.496], [2.274, 8.513, 20.382], [9.988, 8.415, 22.689], [5.969, 10.142, 20.842], [2.016, 4.916, 22.508], [8.519, 8.414, 24.078], [3.269, 1.406, 24.086], [9.722, 10.347, 19.581], [3.861, 7.602, 19.64], [7.263, 4.921, 22.492], [6.62, 1.338, 20.02], [4.42, 10.156, 24.511], [0.744, 10.134, 20.904], [9.666, 10.164, 24.504], [8.516, 1.414, 24.075], [7.26, 1.414, 22.489], [10.422, 2.936, 17.176], [6.222, 6.716, 20.859], [9.989, 1.417, 22.691], [4.733, 1.407, 22.689], [5.367, 1.116, 15.857], [6.516, 7.466, 18.271], [4.738, 4.91, 22.698], [3.269, 8.406, 24.086], [5.988, 3.076, 20.894], [9.892, 3.175, 19.159], [8.516, 4.913, 24.078], [0.909, 1.154, 16.911], [5.851, 10.159, 22.978], [0.938, 8.602, 18.728], [7.714, 10.214, 15.49], [0.702, 1.394, 19.056], [2.013, 1.418, 22.501], [4.737, 8.407, 22.695], [6.975, 10.323, 18.41], [7.226, 6.665, 24.457], [0.431, 4.853, 18.657], [0.607, 6.664, 22.986], [5.856, 6.66, 22.983], [3.272, 4.907, 24.091], [0.067, 4.795, 16.273], [2.786, 1.633, 17.37], [4.028, 3.578, 16.149], [8.355, 4.321, 19.542], [7.009, 8.881, 14.006], [8.824, 8.068, 17.221], [3.226, 10.297, 20.177], [7.461, 7.943, 12.37], [7.562, 2.19, 13.806], [3.48, 1.956, 15.285], [7.824, 2.165, 16.838], [3.948, 8.581, 15.155], [1.266, 6.701, 20.796], [0.786, 3.037, 13.639], [5.896, 4.754, 13.53], [9.663, 3.971, 14.777], [7.433, 6.766, 16.614], [5.845, 5.966, 16.417], [2.806, 7.412, 14.283], [5.712, 8.541, 15.602], [7.821, 7.184, 14.932], [8.582, 5.397, 16.808], [6.88, 0.726, 16.722], [0.111, 8.472, 17.11], [3.086, 3.099, 19.917], [0.914, 9.576, 15.967], [1.327, 1.938, 15.152], [1.41, 5.071, 14.519], [7.692, 4.098, 14.1], [9.834, 10.362, 17.613]]}, "structure_after_r2SCAN": {"cell_angstrom": [10.5, 10.5, 30.0], "elements": "Si O O Si O O O O O O O O O O Si O O O O Si O Si O Si O O O Si O O Si O Si Si O O O O O Si O O Si Si Si Si Si O O O O O O Si Si O O O Si Si Si Si O O O O O O Si Si O O O O Hf O O Hf Hf O O Hf O O O O O Hf Hf O O Hf Hf O O Hf O O O O O Hf O O O Hf Hf Hf O O Hf O O O Hf O O O O O O O O Hf O Hf Hf Hf Hf O O O O O O O O Hf Hf Hf Hf O O O Sc O O O O Sc O W O Sc O O W O O O O O W W O O O O Sc O", "tags": "10011111001101001000000010101101100110010001010000011001001111001111100122122122222111111222112121112121222112121222112211221121211122121222111111111111111111111111111111", "positions_angstrom": [[6.266, 5.652, 9.883], [6.033, 1.217, 6.523], [3.886, 8.082, 8.839], [4.783, 4.78, 12.325], [0.427, 1.736, 12.145], [1.071, 6.769, 12.372], [10.027, 0.439, 10.087], [7.181, 4.298, 9.952], [4.447, 2.524, 8.25], [1.002, 2.716, 5.487], [2.729, 2.689, 13.11], [7.845, 2.058, 11.158], [8.086, 0.843, 8.209], [0.369, 6.872, 16.341], [3.244, 1.565, 8.78], [6.092, 9.52, 8.056], [4.667, 3.302, 11.582], [9.304, 9.105, 8.258], [6.905, 5.936, 6.252], [1.547, 9.244, 6.09], [5.449, 5.414, 8.502], [9.769, 4.477, 8.719], [0.288, 3.91, 7.619], [2.596, 6.413, 6.213], [4.826, 8.908, 13.227], [10.462, 9.365, 5.811], [7.863, 9.501, 10.268], [6.982, 0.121, 7.226], [3.292, 5.347, 12.659], [5.273, 5.768, 11.118], [2.14, 1.703, 6.101], [8.473, 4.446, 12.301], [7.985, 7.977, 10.872], [4.805, 9.402, 9.026], [7.857, 9.764, 6.157], [9.662, 3.763, 10.082], [0.662, 9.42, 11.895], [8.753, 5.523, 8.029], [1.642, 5.239, 5.615], [3.486, 2.21, 11.774], [5.622, 3.816, 6.351], [9.032, 7.354, 6.194], [8.516, 5.862, 6.465], [7.722, 1.204, 12.567], [4.952, 2.414, 6.699], [10.34, 0.333, 11.712], [9.152, 8.893, 6.623], [4.192, 6.049, 6.194], [2.104, 0.169, 5.549], [2.278, 7.878, 5.508], [9.487, 4.816, 5.604], [2.807, 2.007, 10.273], [1.507, 7.788, 9.98], [5.515, 5.344, 6.866], [2.284, 7.912, 8.591], [6.471, 0.153, 12.576], [2.138, 6.531, 7.768], [2.01, 1.713, 7.737], [8.828, 10.289, 9.255], [0.576, 7.894, 11.318], [2.121, 6.112, 13.454], [8.204, 3.629, 10.998], [3.814, 0.082, 8.617], [1.738, 9.137, 7.694], [9.57, 7.535, 10.833], [8.966, 0.152, 12.598], [7.193, 6.979, 9.835], [3.976, 0.707, 12.14], [5.043, 10.029, 12.087], [0.465, 4.179, 6.029], [3.65, 2.209, 5.752], [5.171, 9.463, 10.589], [6.931, 10.202, 24.281], [1.683, 3.191, 24.298], [6.576, 8.503, 19.944], [1.684, 10.196, 24.286], [4.127, 6.688, 24.348], [1.906, 1.398, 20.272], [5.556, 3.192, 22.807], [9.371, 3.195, 24.344], [6.931, 3.199, 24.275], [0.311, 10.197, 22.815], [9.372, 6.698, 24.338], [3.192, 10.207, 15.07], [3.366, 7.885, 16.689], [2.796, 5.233, 18.3], [0.348, 3.313, 20.63], [1.559, 4.934, 19.918], [6.499, 4.865, 20.176], [1.683, 6.698, 24.297], [4.127, 3.186, 24.342], [0.313, 3.198, 22.824], [4.28, 6.549, 17.998], [8.422, 1.528, 19.729], [9.696, 4.946, 22.529], [3.908, 3.258, 17.994], [1.72, 8.444, 22.335], [5.384, 1.966, 18.358], [8.459, 8.77, 19.957], [5.25, 4.811, 18.633], [6.968, 8.446, 22.33], [2.013, 8.532, 20.23], [9.694, 8.448, 22.523], [5.718, 10.169, 20.681], [1.722, 4.949, 22.342], [8.226, 8.447, 23.912], [2.975, 1.439, 23.92], [9.465, 10.343, 19.382], [3.616, 7.632, 19.509], [6.969, 4.954, 22.326], [6.41, 1.372, 19.925], [4.126, 10.189, 24.345], [0.46, 10.158, 20.739], [9.372, 10.197, 24.338], [8.222, 1.446, 23.909], [6.966, 1.447, 22.323], [10.276, 2.935, 17.006], [5.95, 6.737, 20.702], [9.695, 1.45, 22.525], [4.44, 1.44, 22.523], [5.257, 1.152, 15.748], [6.335, 7.423, 18.175], [4.445, 4.943, 22.532], [2.975, 8.438, 23.92], [5.75, 3.119, 20.737], [9.636, 3.165, 18.962], [8.223, 4.946, 23.912], [0.743, 1.152, 16.76], [5.557, 10.192, 22.812], [0.736, 8.653, 18.546], [7.626, 10.274, 15.372], [0.45, 1.385, 18.88], [1.719, 1.451, 22.335], [4.443, 8.44, 22.53], [6.821, 10.326, 18.288], [6.933, 6.698, 24.291], [0.204, 4.856, 18.465], [0.314, 6.697, 22.82], [5.562, 6.693, 22.817], [2.978, 4.94, 23.925], [-0.054, 4.827, 16.182], [2.608, 1.616, 17.269], [3.836, 3.596, 16.086], [8.151, 4.362, 19.403], [6.915, 8.896, 13.979], [8.631, 8.052, 17.086], [2.952, 10.315, 20.05], [7.402, 7.967, 12.329], [7.549, 2.204, 13.772], [3.36, 1.964, 15.208], [7.687, 2.191, 16.828], [3.851, 8.605, 15.099], [0.988, 6.722, 20.622], [0.733, 3.076, 13.558], [5.819, 4.708, 13.524], [9.626, 3.978, 14.648], [7.23, 6.74, 16.507], [5.628, 5.994, 16.277], [2.784, 7.411, 14.167], [5.604, 8.616, 15.595], [7.649, 7.168, 14.832], [8.389, 5.351, 16.62], [6.758, 0.744, 16.623], [-0.094, 8.506, 16.93], [2.824, 3.114, 19.807], [0.725, 9.588, 15.778], [1.229, 1.928, 15.023], [1.379, 5.078, 14.467], [7.649, 4.111, 14.082], [9.614, 10.373, 17.413]]}, "run_times": ["melt and quench of 2 cells with the learned potential PET-MAD, 64 runs (170 atoms): 4,254 to 5,451 s each on 4 vCPUs (AMD EPYC).", "r²SCAN relaxation, 128 runs (170 atoms): 150 to 1,060 s each on 16 vCPUs (AMD EPYC, Intel Xeon).", "HSE06 single point, 4 runs (170 atoms): 448 to 1,343 s each on 16 vCPUs (AMD EPYC, Intel Xeon)."]}